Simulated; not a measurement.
{"material": "amorphous SiZrO₄ on GaSb", "family": "amorphous insulators on silicon, germanium and other cubic channels", "design": {"channel": "GaSb", "host": "Si", "guest": "Zr", "share": 0.5, "nitrogen": 0}, "what": "one cell of amorphous SiZrO₄", "formula": "Zr18O72Si18", "method": "Quenched from the melt with the learned potential PET-MAD, which also gave the vibrations, and relaxed with its cell in r²SCAN (our DFT code). The gap with vibrations is from one snapshot, so its difference from the gap at rest is noisy. A gap is at Γ. It passes over one filled level for every 20 anions, and up to as many empty ones that are spread over fewer than ten atoms. The optical permittivity is from r²SCAN in VASP.", "check_against_measurements": {"summary": "This method failed its check, against internal photoemission from one group on 12 channels and photoemission from seven groups on silicon. Between channels, a change in the insulator's conduction edge over the channel's valence edge was 0.68 eV off (root mean square), where 0.5 was allowed and predicting no change gives 0.70. A change of insulator was 0.69 eV off for electrons, against 0.64, and 0.87 for holes, against 0.92. Without silica, both were about twice as far off as predicting no change. Against internal photoemission, the conduction edges of insulators other than silica lay 0.5 eV too low on silicon, on average, and 0.5 eV too high on germanium. Barriers for holes were 0.7 eV too high on average, and Al₂O₃'s and HfO₂'s on silicon 0.9 to 2.3 eV too high. Nine of the alloy channels weren't compared, SiGe among them. The channel's gap, which the barrier for electrons subtracts, is unchecked, as are the density, the permittivity and the bonds.", "properties": {}}, "caveats": ["By our own rule, a cell is partly crystallised if its cations' strongest Bragg peak is over half a perfect crystal's. Glassy ones have 0.15 to 0.4 of it, and some lie between.", "The hybrid's gaps of these glasses can miss those of real films by about 2 eV either way. Silica's is 9.9 eV against a measured 8.9 (Afanas'ev and Stesmans, 2000)."], "quench_ps": 13.8, "partly_crystallised": false, "density_g_cm3": 3.539, "optical_permittivity_zz": 3.115, "gap_ev": {"r2scan": 4.764, "hse06": 5.935, "dielectric_dependent_pbe0": 7.431, "dielectric_dependent_pbe0_with_vibrations": 7.317}, "cations": {"Si": {"anions_around": 4.056, "median_bond_angstrom": 1.623}, "Zr": {"anions_around": 5.889, "median_bond_angstrom": 2.11}}, "largest_force_left_ev_angstrom": 0.055, "structure_from_learned_potential": {"lattice_angstrom": [[11.564, 0.0, 0.0], [0.0, 11.564, 0.0], [0.0, 0.0, 11.564]], "sites_fractional": [["O", 0.0911, 0.4347, 0.9166], ["O", 0.384, 0.7619, 0.2996], ["O", 0.0839, 0.6471, 0.083], ["O", 0.0189, 0.102, 0.2054], ["O", 0.3626, 0.0984, 0.8734], ["O", 0.2548, 0.1095, 0.1093], ["Zr", 0.6319, 0.253, 0.1463], ["Zr", 0.8216, 0.7571, 0.222], ["Zr", 0.5129, 0.5128, 0.7624], ["O", 0.9047, 0.3427, 0.9921], ["Zr", 0.2451, 0.4801, 0.863], ["O", 0.2005, 0.7356, 0.9057], ["O", 0.1987, 0.3445, 0.3399], ["Zr", 0.7605, 0.1589, 0.6934], ["Zr", 0.4182, 0.0921, 0.0467], ["O", 0.9124, 0.8975, 0.3357], ["Si", 0.7534, 0.6788, 0.8351], ["O", 0.2531, 0.7896, 0.1304], ["O", 0.8303, 0.6204, 0.1288], ["O", 0.1509, 0.011, 0.891], ["Si", 0.6328, 0.1229, 0.4191], ["Si", 0.3826, 0.0458, 0.3583], ["Si", 0.978, 0.797, 0.4117], ["O", 0.6498, 0.2555, 0.3567], ["O", 0.2725, 0.5402, 0.0569], ["O", 0.344, 0.3385, 0.1119], ["Si", 0.483, 0.4684, 0.4621], ["O", 0.3433, 0.5821, 0.751], ["O", 0.6416, 0.6229, 0.7677], ["O", 0.6694, 0.7193, 0.2913], ["Si", 0.1591, 0.5501, 0.1512], ["O", 0.5305, 0.2276, 0.9886], ["O", 0.1427, 0.4622, 0.6971], ["O", 0.1183, 0.8163, 0.427], ["Zr", 0.8122, 0.476, 0.0412], ["O", 0.6682, 0.1276, 0.5552], ["Si", 0.9596, 0.7749, 0.6752], ["O", 0.3952, 0.9179, 0.0401], ["O", 0.0336, 0.8921, 0.7066], ["Si", 0.0745, 0.5521, 0.614], ["O", 0.9205, 0.106, 0.6331], ["O", 0.1025, 0.2317, 0.0256], ["O", 0.2786, 0.3262, 0.804], ["Zr", 0.5181, 0.6483, 0.2701], ["Zr", 0.7712, 0.0241, 0.9812], ["Si", 0.9799, 0.1431, 0.5076], ["Si", 0.2968, 0.2846, 0.4156], ["O", 0.8107, 0.9182, 0.1244], ["O", 0.0873, 0.0586, 0.4926], ["O", 0.9222, 0.789, 0.541], ["Zr", 0.9961, 0.048, 0.7951], ["O", 0.7128, 0.1931, 0.8638], ["Si", 0.2585, 0.0417, 0.8062], ["Zr", 0.1939, 0.9362, 0.563], ["O", 0.7023, 0.7752, 0.9255], ["O", 0.3092, 0.1659, 0.3351], ["O", 0.2693, 0.7664, 0.5843], ["O", 0.7015, 0.0386, 0.3355], ["O", 0.4991, 0.0875, 0.4204], ["O", 0.0259, 0.2389, 0.8122], ["O", 0.8474, 0.7453, 0.7525], ["O", 0.5787, 0.3552, 0.7869], ["Zr", 0.2515, 0.6808, 0.4152], ["Si", 0.0284, 0.3116, 0.9381], ["O", 0.3893, 0.9679, 0.242], ["O", 0.5041, 0.4743, 0.5973], ["O", 0.4882, 0.5139, 0.1591], ["O", 0.5968, 0.9954, 0.974], ["O", 0.5077, 0.1523, 0.1869], ["O", 0.9466, 0.0636, 0.9642], ["O", 0.6075, 0.4792, 0.3891], ["Si", 0.7099, 0.3856, 0.3541], ["Zr", 0.5399, 0.8333, 0.9641], ["O", 0.7343, 0.3972, 0.2166], ["O", 0.8169, 0.0166, 0.8001], ["O", 0.4527, 0.7801, 0.8301], ["O", 0.3157, 0.9746, 0.4582], ["O", 0.6681, 0.3793, 0.0021], ["O", 0.948, 0.497, 0.588], ["O", 0.9393, 0.6887, 0.3337], ["Zr", 0.1961, 0.2738, 0.1795], ["O", 0.1048, 0.4233, 0.1536], ["O", 0.7615, 0.1445, 0.1163], ["Si", 0.3938, 0.4639, 0.0703], ["O", 0.0551, 0.6707, 0.6877], ["Zr", 0.8595, 0.0478, 0.2599], ["O", 0.1502, 0.5721, 0.5009], ["O", 0.8108, 0.3173, 0.6484], ["O", 0.4191, 0.5859, 0.4174], ["O", 0.0634, 0.8698, 0.0518], ["O", 0.4281, 0.4723, 0.9327], ["Zr", 0.1666, 0.2843, 0.6847], ["Si", 0.1508, 0.7634, 0.0372], ["Zr", 0.0938, 0.0418, 0.0648], ["Si", 0.8944, 0.374, 0.5529], ["O", 0.8214, 0.395, 0.4348], ["Si", 0.6192, 0.291, 0.9009], ["O", 0.2643, 0.2647, 0.5483], ["O", 0.2056, 0.5983, 0.2725], ["O", 0.292, 0.9306, 0.7259], ["O", 0.1774, 0.1022, 0.7022], ["O", 0.8899, 0.147, 0.405], ["O", 0.4955, 0.76, 0.1243], ["Si", 0.3778, 0.8414, 0.1711], ["O", 0.4195, 0.3543, 0.415], ["Zr", 0.2996, 0.7542, 0.7618], ["O", 0.8114, 0.5688, 0.8988], ["O", 0.0091, 0.2841, 0.5406]]}, "structure_after_r2scan": {"lattice_angstrom": [[11.679, -0.309, 0.178], [-0.309, 11.402, -0.322], [0.178, -0.322, 11.646]], "sites_fractional": [["O", 0.0409, 0.4407, 0.9322], ["O", 0.3812, 0.7704, 0.287], ["O", 0.0779, 0.6419, 0.1027], ["O", 0.0278, 0.121, 0.1994], ["O", 0.3614, 0.1215, 0.8799], ["O", 0.2442, 0.1138, 0.1215], ["Zr", 0.6735, 0.2424, 0.1002], ["Zr", 0.8331, 0.7356, 0.2186], ["Zr", 0.4927, 0.5511, 0.769], ["O", 0.8827, 0.3044, 0.0005], ["Zr", 0.2142, 0.4986, 0.8742], ["O", 0.1848, 0.7069, 0.9093], ["O", 0.2057, 0.3104, 0.3433], ["Zr", 0.7675, 0.1487, 0.6944], ["Zr", 0.4075, 0.1435, 0.0528], ["O", 0.9295, 0.8887, 0.3287], ["Si", 0.7575, 0.702, 0.831], ["O", 0.2652, 0.7875, 0.1129], ["O", 0.8356, 0.5921, 0.1188], ["O", 0.1543, 0.0104, 0.8886], ["Si", 0.6409, 0.0978, 0.4363], ["Si", 0.394, 0.031, 0.3739], ["Si", 0.9842, 0.7909, 0.406], ["O", 0.6336, 0.2387, 0.4229], ["O", 0.2454, 0.5185, 0.0679], ["O", 0.3318, 0.3222, 0.0994], ["Si", 0.4915, 0.4929, 0.4658], ["O", 0.3135, 0.5846, 0.7526], ["O", 0.6398, 0.6475, 0.778], ["O", 0.6731, 0.7122, 0.2733], ["Si", 0.1428, 0.5438, 0.1701], ["O", 0.5302, 0.2677, 0.9813], ["O", 0.1154, 0.4665, 0.7085], ["O", 0.1217, 0.8085, 0.4333], ["Zr", 0.8587, 0.486, 0.9889], ["O", 0.6812, 0.0795, 0.5658], ["Si", 0.9584, 0.7791, 0.6623], ["O", 0.4042, 0.9444, 0.0382], ["O", 0.0439, 0.8951, 0.6944], ["Si", 0.0741, 0.5502, 0.61], ["O", 0.9331, 0.0961, 0.632], ["O", 0.1003, 0.2307, 0.0139], ["O", 0.2383, 0.3378, 0.8217], ["Zr", 0.5125, 0.6619, 0.2497], ["Zr", 0.7856, 0.977, 0.9845], ["Si", 0.9922, 0.1342, 0.5088], ["Si", 0.3074, 0.2862, 0.4271], ["O", 0.8293, 0.8905, 0.1309], ["O", 0.106, 0.0626, 0.4945], ["O", 0.9195, 0.7891, 0.5324], ["Zr", 0.9971, 0.0467, 0.7937], ["O", 0.6857, 0.2213, 0.8291], ["Si", 0.2631, 0.0549, 0.809], ["Zr", 0.1957, 0.9414, 0.5723], ["O", 0.7138, 0.8006, 0.9311], ["O", 0.3528, 0.162, 0.3796], ["O", 0.2661, 0.7681, 0.5927], ["O", 0.7153, 0.0369, 0.3339], ["O", 0.5177, 0.0301, 0.4262], ["O", 0.0114, 0.232, 0.8124], ["O", 0.8454, 0.7741, 0.7444], ["O", 0.5614, 0.4011, 0.7893], ["Zr", 0.262, 0.6877, 0.4216], ["Si", 0.01, 0.2974, 0.9441], ["O", 0.3828, 0.9793, 0.243], ["O", 0.4912, 0.5205, 0.6016], ["O", 0.4651, 0.5214, 0.148], ["O", 0.6197, 0.0062, 0.9581], ["O", 0.5375, 0.1593, 0.1605], ["O", 0.9542, 0.0351, 0.9638], ["O", 0.6199, 0.4695, 0.4119], ["Si", 0.697, 0.3564, 0.3745], ["Zr", 0.5319, 0.8561, 0.9554], ["O", 0.7098, 0.3451, 0.2357], ["O", 0.822, 0.0244, 0.8065], ["O", 0.4441, 0.7672, 0.8272], ["O", 0.3168, 0.951, 0.4593], ["O", 0.6963, 0.4053, 0.9776], ["O", 0.9516, 0.495, 0.567], ["O", 0.9439, 0.6748, 0.3299], ["Zr", 0.1548, 0.265, 0.1873], ["O", 0.0761, 0.4189, 0.1805], ["O", 0.781, 0.1097, 0.1132], ["Si", 0.3729, 0.4551, 0.0637], ["O", 0.045, 0.6745, 0.6788], ["Zr", 0.8658, 0.0378, 0.2574], ["O", 0.1696, 0.566, 0.51], ["O", 0.817, 0.3075, 0.6387], ["O", 0.4398, 0.608, 0.4082], ["O", 0.0698, 0.8589, 0.0591], ["O", 0.396, 0.4909, 0.9295], ["Zr", 0.1527, 0.2899, 0.6844], ["Si", 0.1509, 0.7508, 0.0437], ["Zr", 0.0977, 0.0323, 0.0591], ["Si", 0.8972, 0.3641, 0.5402], ["O", 0.8257, 0.3719, 0.4248], ["Si", 0.6142, 0.3278, 0.8845], ["O", 0.2658, 0.2867, 0.5603], ["O", 0.2023, 0.5995, 0.283], ["O", 0.3001, 0.939, 0.7314], ["O", 0.1858, 0.1071, 0.7064], ["O", 0.9086, 0.1295, 0.4056], ["O", 0.5001, 0.7827, 0.114], ["Si", 0.3813, 0.8559, 0.1637], ["O", 0.4116, 0.3832, 0.4193], ["Zr", 0.2874, 0.758, 0.7635], ["O", 0.8327, 0.5995, 0.8733], ["O", 0.0156, 0.2813, 0.5384]]}, "run_times": ["r²SCAN and HSE06 on the channel's crystal in our DFT code (8 atoms): 64 s on 16 vCPUs (AMD EPYC).", "melt, quench and vibrations of the glass with PET-MAD, 6 runs (108 atoms): 3,154 to 3,234 s each on 4 vCPUs (AMD EPYC).", "r²SCAN relaxation of the glass in our DFT code, 6 runs (108 atoms): 109 to 678 s each on 16 vCPUs (AMD EPYC, Intel Xeon).", "levels of the glass in our DFT code, once with HSE06 and twice with dielectric-dependent PBE0, 6 runs (108 atoms): 219 to 726 s each on 16 vCPUs (AMD EPYC, Intel Xeon).", "melt and quench of the insulator on the channel with PET-MAD, 10 runs (262 atoms): 1,162 to 1,742 s each on 16 vCPUs (AMD EPYC).", "r²SCAN relaxation of the stack in our DFT code, 10 runs (262 atoms): 346 to 1,189 s each on 16 vCPUs (AMD EPYC, Intel Xeon)."]}